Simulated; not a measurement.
{"formula": "Sn3F8", "space_group": "P2_1/c", "property": "point defect", "of": {"defect": "interstitial H"}, "method": {"name": "HSE06 supercell at one k-point, with the atoms held where r²SCAN+rVV10 left them after a search in PBEsol, and corrected for its size", "program": "VASP 6.6.1, with our DFT code for the band gap and the permittivities, and pydefect 0.10.1 for the correction", "known_error": "Hydrogen's levels were 0.09 eV from measured ones on average in eight semiconductors, though in wide gaps it came out deep where a shallow state is also seen."}, "notes": ["Charges from +1 to −1 were calculated, in a supercell of 88 atoms whose images lie 10.6 Å apart. There, at one mean-value k-point, away from Γ, VASP relaxed 13 defect structures with PBEsol, and then, with r²SCAN+rVV10, the best at each charge that the defect held. A relaxation stops, often at its first step in the second functional, once it is predicted to gain under 4 meV more in the first or 8 meV in the second, and that gain is counted. One that runs out of steps may have up to 50 meV left. The size correction (after Kumagai and Oba) uses a static permittivity of 7 to 25 by axis.", "VASP then ran HSE06 on three of the defect's structures and on the perfect cell, with the atoms held. Those are the states that were stable in r²SCAN or might become so, and the hybrid hasn't tested any other charge. The valence-band top is the perfect cell's highest level, moved by r²SCAN's step from its k-point to the true top, and the gap of 4.5 eV is HSE06's by our DFT code. These values leave out spin–orbit coupling, which hardly changes the ground state's gap.", "Only its likeliest places were calculated, so a lower one may have been missed. Only the nearest neighbours are listed, so longer bonds may be left out.", "The remaining notes are on the crystal's structure and ground state.", "The gap of a halide in r²SCAN+rVV10 is typically 25 to 35% too narrow, by our tests."], "caution": "Some of these results are doubtful; see the notes after them.", "structure": {"cell": {"a": 5.044, "b": 5.278, "c": 13.371, "beta": 112.07}, "sites": [["Sn", "2a", 0, 0, 0], ["Sn", "4e", 0.3165, 0.0501, 0.3326], ["F", "4e", 0.086, 0.1115, 0.753], ["F", "4e", 0.1114, 0.1813, 0.4458], ["F", "4e", 0.2696, 0.6917, 0.4551], ["F", "4e", 0.3052, 0.0408, 0.1441]], "relaxed_in": "r²SCAN+rVV10", "starting_structure": "a calculated one from the Materials Project"}, "values": {"host_band_gap_eV": 4.5, "stable_charges": [1, -1], "transition_levels": [{"charges": "+1/-1", "above_valence_band_eV": 2.6, "below_conduction_band_eV": 1.9}]}, "ground_state": {"method": "r²SCAN+rVV10", "program": "our DFT code", "energy_above_hull_meV_per_atom": 0, "magnetic_order": "none"}, "notes_on_the_results": {"notes": ["As the Fermi level rises through the gap, the defect's charge goes from +1 to −1. (+1/−1) lies 2.60 eV above the valence-band top and 1.90 eV below the conduction-band bottom. It takes more than one electron at once (negative U), and there the charge 0 lies 0.59 eV higher.", "Counting from the valence-band top, the study from r²SCAN+rVV10's energies, in the same gap, has (+1/−1) at 2.49 eV.", "At a charge of +1, it has 2 F at 1.12 to 1.17 Å. At a charge of −1, it has 1 Sn at 1.69 Å, and one F atom has moved 1.1 Å away from it.", "HSE06 often makes so wide a gap too narrow, by a few tenths of an eV or, in the widest, by over 2 eV, so levels may lie further from one edge or both than is given, and one just inside the true gap may be missed."]}, "run_times": {"this_property": ["Our DFT code, r²SCAN single point (22 atoms, 32 k-points): 10 s on 4 vCPUs (AMD EPYC).", "Our DFT code, r²SCAN single point (22 atoms, 120 k-points): 9 s on 16 vCPUs (AMD EPYC).", "Our DFT code, r²SCAN single point with band energies, 2 runs (22 atoms, 32 k-points): 7 s (bands at 31 k-points) and 12 s (bands at 90 k-points) on 16 vCPUs (AMD EPYC).", "Our DFT code, r²SCAN single point with band energies (22 atoms, 60 k-points, bands at 4 k-points): 14 s on 4 vCPUs (AMD EPYC 9R45).", "Our DFT code, HSE06 single point with band energies (22 atoms, 18 k-points, bands at 4 k-points): 97 s on 16 vCPUs (Intel Xeon).", "Our DFT code, r²SCAN DFPT Γ-point phonons, permittivity and Born charges with their ground state (22 atoms, 32 k-points, further k-points of its own for the field's response): 2.0 min on 4 vCPUs (Intel Xeon 6975P-C).", "pydefect, finite-size charge corrections, 16 runs: 2 to 6 s each on 4 vCPUs (AMD EPYC), summing to 54 s.", "Its runs, timed or not, include those on the perfect crystal, and the semilocal search for the defect's structures."]}}